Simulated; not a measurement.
{"formula": "Tl2MgPu3O12", "space_group": "P-1", "property": "magnetic ground state among collinear orders", "method": {"name": "r²SCAN+U (U = 1 eV on Pu)", "program": "dft", "known_error": "Our tests don't give its error for the magnetic order of a compound of Np or Pu, and it can choose the wrong order, or give one to a crystal that really has none."}, "notes": ["The moments are spins alone, and a site's is that within a sphere whose radius is about 0.4 of its atom's shortest bond.", "A label such as Pu3 counts that element's sites, in the structure's order.", "The values with spin–orbit coupling rest on a further run, with no atom moved and the spins started along c. All the others leave it out. A small change in an actinide's spin doesn't show that the coupling matters little.", "The moments on plutonium are the spins alone, without the orbital moment, which opposes the spin and is usually as large or larger. The real moments on plutonium, and their order, may be quite different, or they may vanish.", "With spin–orbit coupling a gap in r²SCAN+U is usually too narrow, so it needn't be nearer the real one than the gap without.", "With a U, an order of the f orbitals can distort a crystal far more than it really does."], "caution": "Some of these results are doubtful; see the notes after them.", "values": {"magnetic_order": "ferrimagnetic", "kind_of_order_is_decided_in_this_method": false, "net_moment_μB_per_formula_unit": 2.0, "magnetisation_T": 0.075, "site_moments_μB": {"Pu3": 1.8, "Pu2": 1.1, "Pu1": -0.98, "O1": 0.04, "O5": -0.1, "O3": -0.06, "O6": -0.1, "O2": -0.06, "O4": 0.05}, "with_spin_orbit": {"sizes_of_spin_moments_μB": {"Pu": {"from": 0.93, "to": 1.64}}, "net_spin_moment_μB_per_formula_unit": 1.87}, "without_it_on_the_same_k_points": {"sizes_of_spin_moments_μB": {"Pu": {"from": 0.98, "to": 1.8}}, "net_spin_moment_μB_per_formula_unit": 2.0}, "list_of_orders": [{"order": "spins opposed in all of the Pu1–Pu3 pairs at 3.94 Å, none of the Pu2–Pu3 pairs at 3.94 Å, all of the Pu1–Pu2 pairs at 3.95 Å, all of the Pu2–Pu3 pairs at 6.18 Å and none of the Pu1–Pu2 pairs at 6.25 Å", "energy_meV_per_magnetic_atom": -3.1}, {"order": "the ground state's order (spins opposed in all of the Pu1–Pu3 pairs at 3.94 Å, none of the Pu2–Pu3 pairs at 3.94 Å, all of the Pu1–Pu2 pairs at 3.95 Å, none of the Pu2–Pu3 pairs at 6.18 Å and all of the Pu1–Pu2 pairs at 6.25 Å)", "energy_meV_per_magnetic_atom": -2.8}, {"order": "spins opposed in none of the Pu1–Pu3 pairs at 3.94 Å, all of the Pu2–Pu3 pairs at 3.94 Å, all of the Pu1–Pu2 pairs at 3.95 Å, none of the Pu2–Pu3 pairs at 6.18 Å and none of the Pu1–Pu2 pairs at 6.25 Å", "energy_meV_per_magnetic_atom": -2.5}, {"order": "parallel spins", "energy_meV_per_magnetic_atom": 0}]}, "structure": {"cell": {"a": 7.292, "b": 7.367, "c": 7.418, "alpha": 64.63, "beta": 64.71, "gamma": 65}, "sites": [["Tl", "2i", 0.4891, 0.3632, 0.3028], ["Mg", "1a", 0, 0, 0], ["Pu", "1b", 0, 0, 0.5], ["Pu", "1c", 0, 0.5, 0], ["Pu", "1d", 0.5, 0, 0], ["O", "2i", 0.0521, 0.0614, 0.6849], ["O", "2i", 0.0679, 0.6599, 0.7038], ["O", "2i", 0.0685, 0.6858, 0.0501], ["O", "2i", 0.2995, 0.9329, 0.3498], ["O", "2i", 0.3194, 0.947, 0.9275], ["O", "2i", 0.3412, 0.32, 0.9378]], "relaxed_in": "r²SCAN+U (U = 1 eV on Pu)", "starting_structure": "a calculated one from the Alexandria database"}, "ground_state": {"method": "r²SCAN+U", "program": "dft", "energy_above_hull_meV_per_atom": 200}, "notes_on_the_results": {"notes": ["By their coarse meshes of k-points, the list's energies can be several meV off.", "The crystal's relaxation moved far from the starting structure.", "The crystal's relaxation began in space group R-3m with 18 atoms in the primitive cell, and didn't keep that symmetry.", "The magnetic order is undecided, since the lowest states are too close to rank with confidence. One of them has opposed spins and no net moment, and the values are for another. Spins are opposed in all of the Pu1–Pu3 pairs at 3.94 Å and in none of the Pu2–Pu3 pairs at 3.94 Å.", "This is the lowest state found from 21 collinear starts. The list's distances and energies, per Pu, are from rougher runs with fewer k-points, on the structure relaxed from parallel spins. With the full k-points, and relaxed only where that promised a gain, this state lies 2.8 meV per Pu below parallel spins. Relaxing this order promised next to no gain, so its structure is the one to which the parallel start relaxed. The order that is lowest in the list ends 0.1 meV per Pu above this one. The list leaves out further states, from −2.2 up.", "The electrons with a U may settle in several states, and this is the lowest that a search found in this cell. The orbitals with a U have less symmetry than the starting structure, and the atoms were free to follow."]}}